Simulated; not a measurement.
{"formula": "MgSc2VO6", "space_group": "P1", "property": "magnetic ordering temperature, exchange couplings and magnons", "method": {"name": "r²SCAN+U (U = 1 eV on V) fit to collinear orders' energies, with a classical Monte Carlo", "program": "The DFT code and UppASD 6.0.2", "known_error": "On oxides and fluorides with a U it was mostly too low, and came within a quarter of the measured ordering temperature for 7 of 9 in our first test but only 1 of 11 in a second, where it gave 0.1 to 2 times the measured one, and it was far too high for a ferromagnetic iodide."}, "notes": ["The couplings are from the energies of collinear orders, with the relaxed crystal held. 20 runs were made, in cells of up to 40 atoms. The k-meshes have 24 to 60 points.", "The Curie–Weiss temperature is much rougher than an ordering temperature, and can have the wrong sign where couplings compete.", "A coupling's neighbours are the number of such pairs that an atom of its first site has, on average.", "With the same couplings, quantum spins S would have mean-field and Curie–Weiss temperatures (S + 1)/S times as large as these classical ones.", "With a U the couplings and magnons may still be too strong. Classical spins order too low, which can hide that in the temperature.", "The remaining notes are on the crystal's structure and ground state.", "r²SCAN+U can choose the wrong magnetic order, or give one to a crystal that really has none.", "A U can give moments to a compound with one d electron that really has none, as it does the metal SrVO₃, and VO₂, whose ions really pair."], "values": {"curie_temperature_K": 4.9, "mean_field_temperature_K": 6.2, "curie_weiss_temperature_K": 6.2, "model_keeps_the_order": true, "magnon_bandwidth_meV": 4.4, "spin_wave_stiffness_meV_Å2": 15, "exchange_stiffness_pJ_per_m": 0.06, "mean_spins_with_what_they_induce_μB": {"V": 1.0}, "chief_couplings": [{"pair": "V–V", "distance_Å": 5.16, "neighbours": 2, "J_meV": 0.13}, {"pair": "V–V", "distance_Å": 5.2, "neighbours": 2, "J_meV": 0.17}, {"pair": "V–V", "distance_Å": 5.2, "neighbours": 2, "J_meV": 0.09}, {"pair": "V–V", "distance_Å": 5.49, "neighbours": 2, "J_meV": 0.16}, {"pair": "V–V", "distance_Å": 5.49, "neighbours": 2, "J_meV": 0.08}, {"pair": "V–V", "distance_Å": 5.54, "neighbours": 2, "J_meV": 0.16}, {"pair": "V–V", "distance_Å": 7.51, "neighbours": 2, "J_meV": 0.01}]}, "structure": {"cell": {"a": 5.155, "b": 5.207, "c": 5.49, "alpha": 90.91, "beta": 117.41, "gamma": 119.74}, "sites": [["Mg", "1a", 0, 0, 0], ["Sc", "1a", 0.5709, 0.2808, 0.8585], ["Sc", "1a", 0.5779, 0.7922, 0.3577], ["V", "1a", 0.9871, 0.4905, 0.48], ["O", "1a", 0.0852, 0.2147, 0.6775], ["O", "1a", 0.0848, 0.3888, 0.1969], ["O", "1a", 0.472, 0.8614, 0.6815], ["O", "1a", 0.4968, 0.106, 0.1851], ["O", "1a", 0.8098, 0.6931, 0.1898], ["O", "1a", 0.8282, 0.5911, 0.6726]], "relaxed_in": "r²SCAN+U (U = 1 eV on V)", "starting_structure": "a calculated one from the Alexandria database"}, "ground_state": {"method": "r²SCAN+U", "program": "dft", "energy_above_hull_meV_per_atom": 49, "magnetic_order": "ferromagnetic"}, "notes_on_the_results": {"notes": ["They are fitted to E = −Σ J e·e over pairs of unit vectors, so a positive J favours parallel spins. There are 7 couplings, out to 7.5 Å, which take in those of longer bonds. The fit misses the energies by 0.01 meV per spin, where those energies span 1.1 meV per spin.", "All of one atom's couplings add up to: V +1.61 meV.", "In the model this order is stable against every small turn, so no spiral, canting or other order lies lower.", "The magnons are from linear spin-wave theory without anisotropy. Their stiffness is the geometric mean of three principal values that run from 11 to 18 meV Å²."]}, "run_times": {"this_property": ["r²SCAN+U single point, 20 runs (spin-polarised): from 15 s (20 atoms, 48 k-points) to 37 s (40 atoms, 30 k-points) on 16 vCPUs (AMD EPYC), summing to 7.5 min.", "UppASD, classical Heisenberg Monte Carlo temperature scan with the model's ground state and spin waves (1 spin and 7 couplings per cell, supercells of some thousands of spins): 32 s on 16 vCPUs (AMD EPYC).", "Together these used 2.1 vCPU-hours."]}}